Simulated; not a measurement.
{"material": "amorphous Hf₀.₅Ti₀.₅O₁.₇₁N₀.₁₉ on GaN", "family": "amorphous insulators on GaN and silicon carbide", "design": {"channel": "GaN", "host": "Hf", "guest": "Ti", "share": 0.5, "nitrogen": 0.1}, "what": "one periodic stack of amorphous Hf₀.₅Ti₀.₅O₁.₇₁N₀.₁₉ and GaN(0001), with two interfaces", "formula": "Ga120Hf19Ti19H18N128O73", "method": "Quenched from the melt with the learned potential PET-MAD, and partly relaxed in r²SCAN with the channel's inner planes held. The barriers use this stack's line-up, HSE06 edges for the channel, and dielectric-dependent PBE0 edges for the vibrating glass. The channel is two mirrored halves, whose backs are capped with hydrogen and face each other across a gap.", "check_against_measurements": {"summary": "Barriers for holes were compared with 18 photoemission values from three groups, mostly of simple oxides on GaN. A change of insulator within one group's values was 0.63 eV off, against 1.03 eV for predicting no change, but among the metal oxides alone it was hardly better than predicting no change. Barriers for electrons failed the same check (1.6 eV off, no better than no change), and oxynitrides, the interface's own dipole and the other properties are unchecked.", "properties": {"barrier for holes": {"bar": "missed, with an error in a change of 0.63 eV, where 0.5 was allowed and predicting no change gives 1.03", "least_change_taken_as_resolved": "0.65 eV"}}, "failed": {"barrier for electrons": "an error in a change of 1.63 eV, against a bar of 0.50 and 1.60 for predicting no change"}}, "known_limit": "Against 12 measured cases on GaN and SiC, ten of this method's conduction edges were within about 0.8 eV, as often high as low. MgO's was about 3 eV too low, and that of an oxide of Al and Ti 1.5 eV too high. So a change in the barrier for electrons between insulators was no better than predicting none.", "caveats": ["By our own rule, a cell is partly crystallised if its cations' strongest Bragg peak is over half a perfect crystal's. Glassy ones have 0.15 to 0.4 of it, and some lie between.", "The hybrid's gaps of these glasses can miss those of real films by about 2 eV either way. Silica's is 9.9 eV against a measured 8.9 (Afanas'ev and Stesmans, 2000), and MgO's barriers on GaN are 2.3 eV for holes and 0.1 for electrons, against a measured 1.2 and 2.8 (Supardan and colleagues, 2019)."], "against_photoemission": "This very pair wasn't compared. In the check's HfO₂ on GaN, the barrier for holes is 0.31 eV above the median of 2 series of measurements (whose values span 1.3 eV). In the check's TiO₂ on GaN, the insulator's conduction edge over the channel's valence edge is 0.53 eV above one group's measured value, and the barrier for holes is 0.34 eV above one group's measured value. Nitrogen moves the valence edge, and this design may miss by another amount.", "quench_ps": 13.8, "partly_crystallised": false, "strongest_bragg_peak_of_the_cations": 0.24, "barriers_ev": {"electrons": 0.672, "holes": 0.48}, "r2scan_gap_at_one_k_point_ev": 2.057, "largest_force_left_ev_angstrom": 0.17, "structure_from_learned_potential": {"lattice_angstrom": [[9.567, 5.524, 0.0], [-9.567, 5.524, 0.0], [0.0, 0.0, 44.941]], "sites_fractional": [["Ga", 0.0028, 0.4971, 0.6236], ["Ga", 0.1703, 0.8304, 0.6253], ["Ga", 0.9957, 0.9939, 0.6252], ["Ga", 0.1657, 0.3301, 0.6239], ["Ga", 0.3347, 0.6693, 0.6237], ["Ga", 0.3283, 0.1617, 0.6262], ["Ga", 0.4982, 0.498, 0.6249], ["Ga", 0.6638, 0.8301, 0.6236], ["Ga", 0.5032, 0.0008, 0.6242], ["Ga", 0.6626, 0.3245, 0.6255], ["Ga", 0.8266, 0.6552, 0.626], ["Ga", 0.8362, 0.1739, 0.6226], ["N", 0.17, 0.6682, 0.6092], ["N", 0.3343, 0.9991, 0.6107], ["N", 0.1612, 0.16, 0.6101], ["N", 0.3343, 0.5006, 0.6107], ["N", 0.5016, 0.8346, 0.6093], ["N", 0.4963, 0.3302, 0.6114], ["N", 0.6661, 0.6625, 0.6104], ["N", 0.8322, 0.0005, 0.6113], ["N", 0.6641, 0.1644, 0.6086], ["N", 0.8299, 0.492, 0.6108], ["N", 0.997, 0.8247, 0.6121], ["N", 0.0059, 0.3353, 0.6085], ["Ga", 0.1674, 0.6674, 0.5663], ["Ga", 0.3335, 0.0001, 0.5671], ["Ga", 0.1661, 0.1656, 0.5669], ["Ga", 0.3335, 0.5002, 0.5668], ["Ga", 0.5002, 0.8339, 0.5663], ["Ga", 0.4994, 0.3326, 0.5674], ["Ga", 0.6667, 0.6656, 0.5667], ["Ga", 0.8336, 0.0003, 0.567], ["Ga", 0.6658, 0.1666, 0.566], ["Ga", 0.8326, 0.4986, 0.5671], ["Ga", 0.9997, 0.8317, 0.5675], ["Ga", 0.0013, 0.3341, 0.5659], ["N", 0.0, 0.5, 0.5523], ["N", 0.1667, 0.8333, 0.5523], ["N", 0.0, 0.0, 0.5523], ["N", 0.1667, 0.3333, 0.5523], ["N", 0.3333, 0.6667, 0.5523], ["N", 0.3333, 0.1667, 0.5523], ["N", 0.5, 0.5, 0.5523], ["N", 0.6667, 0.8333, 0.5523], ["N", 0.5, 0.0, 0.5523], ["N", 0.6667, 0.3333, 0.5523], ["N", 0.8333, 0.6667, 0.5523], ["N", 0.8333, 0.1667, 0.5523], ["Ga", 0.0, 0.5, 0.5087], ["Ga", 0.1667, 0.8333, 0.5087], ["Ga", 0.0, 0.0, 0.5087], ["Ga", 0.1667, 0.3333, 0.5087], ["Ga", 0.3333, 0.6667, 0.5087], ["Ga", 0.3333, 0.1667, 0.5087], ["Ga", 0.5, 0.5, 0.5087], ["Ga", 0.6667, 0.8333, 0.5087], ["Ga", 0.5, 0.0, 0.5087], ["Ga", 0.6667, 0.3333, 0.5087], ["Ga", 0.8333, 0.6667, 0.5087], ["Ga", 0.8333, 0.1667, 0.5087], ["N", 0.1667, 0.6667, 0.4945], ["N", 0.3333, 1.0, 0.4945], ["N", 0.1667, 0.1667, 0.4945], ["N", 0.3333, 0.5, 0.4945], ["N", 0.5, 0.8333, 0.4945], ["N", 0.5, 0.3333, 0.4945], ["N", 0.6667, 0.6667, 0.4945], ["N", 0.8333, 1.0, 0.4945], ["N", 0.6667, 0.1667, 0.4945], ["N", 0.8333, 0.5, 0.4945], ["N", 0.0, 0.8333, 0.4945], ["N", 1.0, 0.3333, 0.4945], ["Ga", 0.1667, 0.6667, 0.451], ["Ga", 0.3333, 1.0, 0.451], ["Ga", 0.1667, 0.1667, 0.451], ["Ga", 0.3333, 0.5, 0.451], ["Ga", 0.5, 0.8333, 0.451], ["Ga", 0.5, 0.3333, 0.451], ["Ga", 0.6667, 0.6667, 0.451], ["Ga", 0.8333, 1.0, 0.451], ["Ga", 0.6667, 0.1667, 0.451], ["Ga", 0.8333, 0.5, 0.451], ["Ga", 0.0, 0.8333, 0.451], ["Ga", 1.0, 0.3333, 0.451], ["N", 0.0, 0.5, 0.4367], ["N", 0.1667, 0.8333, 0.4367], ["N", 0.0, 0.0, 0.4367], ["N", 0.1667, 0.3333, 0.4367], ["N", 0.3333, 0.6667, 0.4367], ["N", 0.3333, 0.1667, 0.4367], ["N", 0.5, 0.5, 0.4367], ["N", 0.6667, 0.8333, 0.4367], ["N", 0.5, 0.0, 0.4367], ["N", 0.6667, 0.3333, 0.4367], ["N", 0.8333, 0.6667, 0.4367], ["N", 0.8333, 0.1667, 0.4367], ["Ga", 0.0, 0.5, 0.3932], ["Ga", 0.1667, 0.8333, 0.3932], ["Ga", 0.0, 0.0, 0.3932], ["Ga", 0.1667, 0.3333, 0.3932], ["Ga", 0.3333, 0.6667, 0.3932], ["Ga", 0.3333, 0.1667, 0.3932], ["Ga", 0.5, 0.5, 0.3932], ["Ga", 0.6667, 0.8333, 0.3932], ["Ga", 0.5, 0.0, 0.3932], ["Ga", 0.6667, 0.3333, 0.3932], ["Ga", 0.8333, 0.6667, 0.3932], ["Ga", 0.8333, 0.1667, 0.3932], ["N", 0.1667, 0.6667, 0.3789], ["N", 0.3333, 1.0, 0.3789], ["N", 0.1667, 0.1667, 0.3789], ["N", 0.3333, 0.5, 0.3789], ["N", 0.5, 0.8333, 0.3789], ["N", 0.5, 0.3333, 0.3789], ["N", 0.6667, 0.6667, 0.3789], ["N", 0.8333, 1.0, 0.3789], ["N", 0.6667, 0.1667, 0.3789], ["N", 0.8333, 0.5, 0.3789], ["N", 0.0, 0.8333, 0.3789], ["N", 1.0, 0.3333, 0.3789], ["H", 0.3333, 1.0, 0.3562], ["H", 0.1667, 0.1667, 0.3562], ["H", 0.3333, 0.5, 0.3562], ["H", 0.5, 0.8333, 0.3562], ["H", 0.6667, 0.6667, 0.3562], ["H", 0.6667, 0.1667, 0.3562], ["H", 0.8333, 0.5, 0.3562], ["H", 0.0, 0.8333, 0.3562], ["H", 1.0, 0.3333, 0.3562], ["Ga", 0.0029, 0.5013, 0.0004], ["Ga", 0.1674, 0.8346, 0.0011], ["Ga", 0.9966, 0.0004, 0.9981], ["Ga", 0.17, 0.3349, 0.9998], ["Ga", 0.3368, 0.6669, 0.0004], ["Ga", 0.3305, 0.1685, 0.997], ["Ga", 0.5021, 0.4999, 0.0004], ["Ga", 0.6659, 0.8357, 0.0063], ["Ga", 0.4971, 0.0004, 0.9989], ["Ga", 0.6665, 0.3325, 0.001], ["Ga", 0.8359, 0.6682, 1.0], ["Ga", 0.8317, 0.1667, 0.0015], ["N", 0.1697, 0.6666, 0.0142], ["N", 0.3316, 0.003, 0.0138], ["N", 0.1634, 0.1646, 0.0133], ["N", 0.3371, 0.5017, 0.0147], ["N", 0.5005, 0.8366, 0.0153], ["N", 0.5, 0.3331, 0.0143], ["N", 0.6687, 0.6687, 0.0136], ["N", 0.8326, 0.0009, 0.0151], ["N", 0.6641, 0.165, 0.0148], ["N", 0.8347, 0.5009, 0.0142], ["N", 0.9986, 0.8358, 0.0139], ["N", 0.0024, 0.3345, 0.0139], ["Ga", 0.1671, 0.6666, 0.0578], ["Ga", 0.3334, 0.0013, 0.0572], ["Ga", 0.1668, 0.1662, 0.057], ["Ga", 0.3338, 0.5001, 0.0579], ["Ga", 0.4988, 0.8342, 0.0587], ["Ga", 0.4993, 0.3323, 0.0576], ["Ga", 0.6669, 0.6655, 0.0584], ["Ga", 0.835, 0.0014, 0.0587], ["Ga", 0.6658, 0.1661, 0.0579], ["Ga", 0.8335, 0.4998, 0.0578], ["Ga", 1.0, 0.8342, 0.0575], ["Ga", 0.0012, 0.334, 0.0577], ["N", 0.0, 0.5, 0.072], ["N", 0.1667, 0.8333, 0.072], ["N", 0.0, 0.0, 0.072], ["N", 0.1667, 0.3333, 0.072], ["N", 0.3333, 0.6667, 0.072], ["N", 0.3333, 0.1667, 0.072], ["N", 0.5, 0.5, 0.072], ["N", 0.6667, 0.8333, 0.072], ["N", 0.5, 0.0, 0.072], ["N", 0.6667, 0.3333, 0.072], ["N", 0.8333, 0.6667, 0.072], ["N", 0.8333, 0.1667, 0.072], ["Ga", 0.0, 0.5, 0.1156], ["Ga", 0.1667, 0.8333, 0.1156], ["Ga", 0.0, 0.0, 0.1156], ["Ga", 0.1667, 0.3333, 0.1156], ["Ga", 0.3333, 0.6667, 0.1156], ["Ga", 0.3333, 0.1667, 0.1156], ["Ga", 0.5, 0.5, 0.1156], ["Ga", 0.6667, 0.8333, 0.1156], ["Ga", 0.5, 0.0, 0.1156], ["Ga", 0.6667, 0.3333, 0.1156], ["Ga", 0.8333, 0.6667, 0.1156], ["Ga", 0.8333, 0.1667, 0.1156], ["N", 0.1667, 0.6667, 0.1298], ["N", 0.3333, 1.0, 0.1298], ["N", 0.1667, 0.1667, 0.1298], ["N", 0.3333, 0.5, 0.1298], ["N", 0.5, 0.8333, 0.1298], ["N", 0.5, 0.3333, 0.1298], ["N", 0.6667, 0.6667, 0.1298], ["N", 0.8333, 1.0, 0.1298], ["N", 0.6667, 0.1667, 0.1298], ["N", 0.8333, 0.5, 0.1298], ["N", 0.0, 0.8333, 0.1298], ["N", 1.0, 0.3333, 0.1298], ["Ga", 0.1667, 0.6667, 0.1734], ["Ga", 0.3333, 1.0, 0.1734], ["Ga", 0.1667, 0.1667, 0.1734], ["Ga", 0.3333, 0.5, 0.1734], ["Ga", 0.5, 0.8333, 0.1734], ["Ga", 0.5, 0.3333, 0.1734], ["Ga", 0.6667, 0.6667, 0.1734], ["Ga", 0.8333, 1.0, 0.1734], ["Ga", 0.6667, 0.1667, 0.1734], ["Ga", 0.8333, 0.5, 0.1734], ["Ga", 0.0, 0.8333, 0.1734], ["Ga", 1.0, 0.3333, 0.1734], ["N", 0.0, 0.5, 0.1876], ["N", 0.1667, 0.8333, 0.1876], ["N", 0.0, 0.0, 0.1876], ["N", 0.1667, 0.3333, 0.1876], ["N", 0.3333, 0.6667, 0.1876], ["N", 0.3333, 0.1667, 0.1876], ["N", 0.5, 0.5, 0.1876], ["N", 0.6667, 0.8333, 0.1876], ["N", 0.5, 0.0, 0.1876], ["N", 0.6667, 0.3333, 0.1876], ["N", 0.8333, 0.6667, 0.1876], ["N", 0.8333, 0.1667, 0.1876], ["Ga", 0.0, 0.5, 0.2312], ["Ga", 0.1667, 0.8333, 0.2312], ["Ga", 0.0, 0.0, 0.2312], ["Ga", 0.1667, 0.3333, 0.2312], ["Ga", 0.3333, 0.6667, 0.2312], ["Ga", 0.3333, 0.1667, 0.2312], ["Ga", 0.5, 0.5, 0.2312], ["Ga", 0.6667, 0.8333, 0.2312], ["Ga", 0.5, 0.0, 0.2312], ["Ga", 0.6667, 0.3333, 0.2312], ["Ga", 0.8333, 0.6667, 0.2312], ["Ga", 0.8333, 0.1667, 0.2312], ["N", 0.1667, 0.6667, 0.2454], ["N", 0.3333, 1.0, 0.2454], ["N", 0.1667, 0.1667, 0.2454], ["N", 0.3333, 0.5, 0.2454], ["N", 0.5, 0.8333, 0.2454], ["N", 0.5, 0.3333, 0.2454], ["N", 0.6667, 0.6667, 0.2454], ["N", 0.8333, 1.0, 0.2454], ["N", 0.6667, 0.1667, 0.2454], ["N", 0.8333, 0.5, 0.2454], ["N", 0.0, 0.8333, 0.2454], ["N", 1.0, 0.3333, 0.2454], ["H", 0.3333, 1.0, 0.2681], ["H", 0.1667, 0.1667, 0.2681], ["H", 0.3333, 0.5, 0.2681], ["H", 0.5, 0.8333, 0.2681], ["H", 0.6667, 0.6667, 0.2681], ["H", 0.6667, 0.1667, 0.2681], ["H", 0.8333, 0.5, 0.2681], ["H", 0.0, 0.8333, 0.2681], ["H", 1.0, 0.3333, 0.2681], ["O", 0.3839, 0.6912, 0.9608], ["O", 0.6696, 0.2164, 0.909], ["O", 0.6249, 0.7598, 0.7158], ["Ti", 0.1493, 0.2643, 0.802], ["Hf", 0.5887, 0.2524, 0.8712], ["Ti", 0.9974, 0.6625, 0.9398], ["O", 0.7319, 0.1646, 0.7914], ["O", 0.8031, 0.1979, 0.7359], ["Ti", 0.7974, 0.7157, 0.8169], ["O", 0.1951, 0.8497, 0.6674], ["O", 0.7045, 0.4605, 0.8616], ["O", 0.7827, 0.2693, 0.855], ["Hf", 0.5237, 0.4984, 0.8713], ["Hf", 0.2506, 0.8847, 0.8771], ["N", 0.9161, 0.751, 0.8487], ["O", 0.1322, 0.7393, 0.7856], ["O", 0.6183, 0.2957, 0.6673], ["Ti", 0.7824, 0.0305, 0.8088], ["O", 0.6618, 0.6259, 0.9034], ["N", 0.3474, 0.1989, 0.9553], ["O", 0.3291, 0.9672, 0.8356], ["O", 0.5326, 0.3579, 0.9104], ["O", 0.1669, 0.6765, 0.855], ["N", 0.0673, 0.5971, 0.73], ["Hf", 0.764, 0.344, 0.81], ["O", 0.3392, 0.4986, 0.7113], ["O", 0.8328, 0.8956, 0.8198], ["Hf", 0.9268, 0.5923, 0.8693], ["Hf", 0.9901, 0.1484, 0.7406], ["Hf", 0.4156, 0.5748, 0.8078], ["O", 0.4931, 0.4973, 0.6686], ["O", 0.9654, 0.9469, 0.6665], ["O", 0.9353, 0.5112, 0.8297], ["Ti", 0.4732, 0.8369, 0.9369], ["O", 0.2167, 0.3619, 0.9601], ["O", 0.8338, 0.1707, 0.9608], ["Ti", 0.9286, 0.2603, 0.87], ["Ti", 0.1428, 0.9854, 0.688], ["Hf", 0.5167, 0.4134, 0.7638], ["N", 0.2524, 0.9603, 0.7226], ["O", 0.6726, 0.3204, 0.9594], ["O", 0.5255, 0.4988, 0.9587], ["Ti", 0.8488, 0.0147, 0.9301], ["O", 0.1637, 0.4232, 0.8212], ["Hf", 0.2621, 0.5768, 0.8819], ["O", 0.4488, 0.3209, 0.7207], ["O", 0.6512, 0.7951, 0.6641], ["O", 0.942, 0.4285, 0.7805], ["O", 0.07, 0.729, 0.9021], ["O", 0.6761, 0.5633, 0.732], ["N", 0.2852, 0.1457, 0.6674], ["O", 0.9508, 0.9936, 0.9585], ["O", 0.8365, 0.2497, 0.6584], ["Ti", 0.8007, 0.8991, 0.6914], ["O", 0.1289, 0.9898, 0.77], ["O", 0.547, 0.035, 0.7208], ["O", 0.0544, 0.4386, 0.8846], ["Ti", 0.276, 0.2895, 0.6896], ["O", 0.4006, 0.5781, 0.854], ["O", 0.5593, 0.2025, 0.827], ["O", 0.065, 0.3604, 0.7304], ["O", 0.5263, 0.0153, 0.6658], ["Ti", 0.4482, 0.9191, 0.8156], ["Ti", 0.633, 0.0462, 0.7577], ["O", 0.9598, 0.1481, 0.7856], ["Hf", 0.9859, 0.9698, 0.8568], ["Ti", 0.2613, 0.1127, 0.7456], ["Ti", 0.6769, 0.5215, 0.9305], ["Hf", 0.3697, 0.895, 0.6956], ["O", 0.4186, 0.0611, 0.8944], ["O", 0.9346, 0.1346, 0.845], ["O", 0.7998, 0.4108, 0.7097], ["O", 0.6624, 0.8888, 0.937], ["O", 0.1582, 0.1285, 0.8258], ["Ti", 0.229, 0.5599, 0.7336], ["Ti", 0.7182, 0.7386, 0.7488], ["O", 0.3539, 0.7679, 0.9013], ["O", 0.3704, 0.7099, 0.6645], ["O", 0.6147, 0.6147, 0.831], ["O", 0.3466, 0.4595, 0.9029], ["Hf", 0.7062, 0.1819, 0.6907], ["O", 0.7912, 0.5988, 0.6675], ["O", 0.1283, 0.795, 0.9615], ["O", 0.6188, 0.9619, 0.8311], ["O", 0.1884, 0.249, 0.7619], ["O", 0.8666, 0.9231, 0.7336], ["O", 0.8932, 0.1925, 0.9076], ["O", 0.3701, 0.738, 0.7185], ["O", 0.3567, 0.729, 0.8148], ["Hf", 0.4876, 0.154, 0.9353], ["O", 0.6754, 0.4274, 0.7861], ["O", 0.4279, 0.2943, 0.858], ["O", 0.861, 0.7348, 0.775], ["O", 0.9828, 0.785, 0.7099], ["O", 0.1767, 0.3282, 0.6645], ["Hf", 0.8371, 0.3178, 0.9347], ["O", 0.805, 0.0555, 0.6932], ["Ti", 0.9296, 0.4059, 0.7406], ["Hf", 0.365, 0.1864, 0.8187], ["Hf", 0.9599, 0.6069, 0.6919], ["O", 0.8385, 0.5047, 0.9134], ["O", 0.2624, 0.5601, 0.7723], ["Hf", 0.0632, 0.8025, 0.7523], ["O", 0.8322, 0.6498, 0.958], ["O", 0.561, 0.6264, 0.7738], ["O", 0.0417, 0.5495, 0.6621], ["O", 0.1509, 0.986, 0.8763], ["O", 0.9909, 0.4997, 0.9579], ["O", 0.413, 0.1972, 0.7735], ["O", 0.6922, 0.9292, 0.7726], ["Hf", 0.1288, 0.591, 0.8086], ["Hf", 0.6217, 0.4475, 0.6924], ["N", 0.3729, 0.3742, 0.8025], ["Ti", 0.3537, 0.3639, 0.9392], ["Ti", 0.4667, 0.6598, 0.69], ["O", 0.4664, 0.9742, 0.7779], ["N", 0.4761, 0.9859, 0.9571], ["O", 0.894, 0.96, 0.8954], ["N", 0.1413, 0.1327, 0.7133]]}, "structure_after_r2scan": {"lattice_angstrom": [[9.567, 5.524, 0.0], [-9.567, 5.524, 0.0], [0.0, 0.0, 44.941]], "sites_fractional": [["Ga", 0.0009, 0.4947, 0.624], ["Ga", 0.1681, 0.8287, 0.626], ["Ga", 0.9953, 0.9946, 0.6254], ["Ga", 0.1667, 0.3307, 0.6238], ["Ga", 0.3338, 0.6682, 0.6238], ["Ga", 0.3272, 0.1611, 0.6262], ["Ga", 0.4985, 0.4977, 0.6253], ["Ga", 0.6628, 0.828, 0.6236], ["Ga", 0.5018, 0.0001, 0.6243], ["Ga", 0.6627, 0.3251, 0.6258], ["Ga", 0.8274, 0.656, 0.6258], ["Ga", 0.8349, 0.1735, 0.6229], ["N", 0.1689, 0.6672, 0.6095], ["N", 0.3319, 0.9971, 0.6111], ["N", 0.161, 0.1601, 0.6101], ["N", 0.3352, 0.501, 0.6107], ["N", 0.5011, 0.8341, 0.6095], ["N", 0.4958, 0.3297, 0.6115], ["N", 0.666, 0.6614, 0.6102], ["N", 0.8308, 0.9998, 0.6115], ["N", 0.6627, 0.1641, 0.6088], ["N", 0.8297, 0.4921, 0.6108], ["N", 0.9971, 0.8258, 0.6121], ["N", 0.0056, 0.334, 0.6086], ["Ga", 0.1673, 0.6674, 0.5666], ["Ga", 0.3331, 0.9997, 0.5673], ["Ga", 0.166, 0.1658, 0.5669], ["Ga", 0.3338, 0.5004, 0.5669], ["Ga", 0.5001, 0.834, 0.5664], ["Ga", 0.4994, 0.3327, 0.5675], ["Ga", 0.6667, 0.6653, 0.5667], ["Ga", 0.8334, 0.0004, 0.5671], ["Ga", 0.6656, 0.1666, 0.5662], ["Ga", 0.8325, 0.4986, 0.5672], ["Ga", 0.9998, 0.8319, 0.5676], ["Ga", 0.0014, 0.3341, 0.566], ["N", 0.0, 0.5, 0.5523], ["N", 0.1667, 0.8333, 0.5523], ["N", 0.0, 0.0, 0.5523], ["N", 0.1667, 0.3333, 0.5523], ["N", 0.3333, 0.6667, 0.5523], ["N", 0.3333, 0.1667, 0.5523], ["N", 0.5, 0.5, 0.5523], ["N", 0.6667, 0.8333, 0.5523], ["N", 0.5, 0.0, 0.5523], ["N", 0.6667, 0.3333, 0.5523], ["N", 0.8333, 0.6667, 0.5523], ["N", 0.8333, 0.1667, 0.5523], ["Ga", 0.0, 0.5, 0.5087], ["Ga", 0.1667, 0.8333, 0.5087], ["Ga", 0.0, 0.0, 0.5087], ["Ga", 0.1667, 0.3333, 0.5087], ["Ga", 0.3333, 0.6667, 0.5087], ["Ga", 0.3333, 0.1667, 0.5087], ["Ga", 0.5, 0.5, 0.5087], ["Ga", 0.6667, 0.8333, 0.5087], ["Ga", 0.5, 0.0, 0.5087], ["Ga", 0.6667, 0.3333, 0.5087], ["Ga", 0.8333, 0.6667, 0.5087], ["Ga", 0.8333, 0.1667, 0.5087], ["N", 0.1667, 0.6667, 0.4945], ["N", 0.3333, 1.0, 0.4945], ["N", 0.1667, 0.1667, 0.4945], ["N", 0.3333, 0.5, 0.4945], ["N", 0.5, 0.8333, 0.4945], ["N", 0.5, 0.3333, 0.4945], ["N", 0.6667, 0.6667, 0.4945], ["N", 0.8333, 1.0, 0.4945], ["N", 0.6667, 0.1667, 0.4945], ["N", 0.8333, 0.5, 0.4945], ["N", 0.0, 0.8333, 0.4945], ["N", 1.0, 0.3333, 0.4945], ["Ga", 0.1667, 0.6667, 0.451], ["Ga", 0.3333, 1.0, 0.451], ["Ga", 0.1667, 0.1667, 0.451], ["Ga", 0.3333, 0.5, 0.451], ["Ga", 0.5, 0.8333, 0.451], ["Ga", 0.5, 0.3333, 0.451], ["Ga", 0.6667, 0.6667, 0.451], ["Ga", 0.8333, 1.0, 0.451], ["Ga", 0.6667, 0.1667, 0.451], ["Ga", 0.8333, 0.5, 0.451], ["Ga", 0.0, 0.8333, 0.451], ["Ga", 1.0, 0.3333, 0.451], ["N", 0.0, 0.5, 0.4367], ["N", 0.1667, 0.8333, 0.4367], ["N", 0.0, 0.0, 0.4367], ["N", 0.1667, 0.3333, 0.4367], ["N", 0.3333, 0.6667, 0.4367], ["N", 0.3333, 0.1667, 0.4367], ["N", 0.5, 0.5, 0.4367], ["N", 0.6667, 0.8333, 0.4367], ["N", 0.5, 0.0, 0.4367], ["N", 0.6667, 0.3333, 0.4367], ["N", 0.8333, 0.6667, 0.4367], ["N", 0.8333, 0.1667, 0.4367], ["Ga", 0.0, 0.5, 0.3932], ["Ga", 0.1667, 0.8333, 0.3932], ["Ga", 0.0, 0.0, 0.3932], ["Ga", 0.1667, 0.3333, 0.3932], ["Ga", 0.3333, 0.6667, 0.3932], ["Ga", 0.3333, 0.1667, 0.3932], ["Ga", 0.5, 0.5, 0.3932], ["Ga", 0.6667, 0.8333, 0.3932], ["Ga", 0.5, 0.0, 0.3932], ["Ga", 0.6667, 0.3333, 0.3932], ["Ga", 0.8333, 0.6667, 0.3932], ["Ga", 0.8333, 0.1667, 0.3932], ["N", 0.1667, 0.6667, 0.3789], ["N", 0.3333, 1.0, 0.3789], ["N", 0.1667, 0.1667, 0.3789], ["N", 0.3333, 0.5, 0.3789], ["N", 0.5, 0.8333, 0.3789], ["N", 0.5, 0.3333, 0.3789], ["N", 0.6667, 0.6667, 0.3789], ["N", 0.8333, 1.0, 0.3789], ["N", 0.6667, 0.1667, 0.3789], ["N", 0.8333, 0.5, 0.3789], ["N", 0.0, 0.8333, 0.3789], ["N", 1.0, 0.3333, 0.3789], ["H", 0.3333, 1.0, 0.3562], ["H", 0.1667, 0.1667, 0.3562], ["H", 0.3333, 0.5, 0.3562], ["H", 0.5, 0.8333, 0.3562], ["H", 0.6667, 0.6667, 0.3562], ["H", 0.6667, 0.1667, 0.3562], ["H", 0.8333, 0.5, 0.3562], ["H", 0.0, 0.8333, 0.3562], ["H", 1.0, 0.3333, 0.3562], ["Ga", 0.004, 0.5031, 0.9998], ["Ga", 0.1682, 0.8362, 0.0007], ["Ga", 0.9986, 0.0031, 0.9976], ["Ga", 0.1713, 0.3363, 0.9996], ["Ga", 0.3378, 0.6683, 0.0005], ["Ga", 0.3324, 0.1702, 0.9968], ["Ga", 0.5035, 0.5014, 0.0001], ["Ga", 0.6673, 0.8384, 0.0034], ["Ga", 0.4982, 0.0019, 0.9987], ["Ga", 0.6689, 0.3348, 1.0], ["Ga", 0.8368, 0.67, 0.9997], ["Ga", 0.8336, 0.1695, 0.0], ["N", 0.1705, 0.6682, 0.0141], ["N", 0.3328, 0.0041, 0.0137], ["N", 0.1652, 0.1664, 0.0132], ["N", 0.3385, 0.5029, 0.0147], ["N", 0.5022, 0.838, 0.0149], ["N", 0.5024, 0.3351, 0.0142], ["N", 0.6697, 0.6715, 0.0132], ["N", 0.8336, 0.003, 0.0142], ["N", 0.6664, 0.1673, 0.0142], ["N", 0.8363, 0.503, 0.014], ["N", 0.9997, 0.8378, 0.0137], ["N", 0.0037, 0.3365, 0.0136], ["Ga", 0.167, 0.6667, 0.0576], ["Ga", 0.3335, 0.0014, 0.0571], ["Ga", 0.1669, 0.1663, 0.0568], ["Ga", 0.3339, 0.5002, 0.0578], ["Ga", 0.4998, 0.8345, 0.0582], ["Ga", 0.4998, 0.3326, 0.0573], ["Ga", 0.667, 0.6665, 0.0579], ["Ga", 0.8345, 0.0012, 0.0579], ["Ga", 0.6662, 0.1665, 0.0575], ["Ga", 0.8335, 0.4999, 0.0575], ["Ga", 0.0, 0.8345, 0.0573], ["Ga", 0.001, 0.3341, 0.0574], ["N", 0.0, 0.5, 0.072], ["N", 0.1667, 0.8333, 0.072], ["N", 0.0, 0.0, 0.072], ["N", 0.1667, 0.3333, 0.072], ["N", 0.3333, 0.6667, 0.072], ["N", 0.3333, 0.1667, 0.072], ["N", 0.5, 0.5, 0.072], ["N", 0.6667, 0.8333, 0.072], ["N", 0.5, 0.0, 0.072], ["N", 0.6667, 0.3333, 0.072], ["N", 0.8333, 0.6667, 0.072], ["N", 0.8333, 0.1667, 0.072], ["Ga", 0.0, 0.5, 0.1156], ["Ga", 0.1667, 0.8333, 0.1156], ["Ga", 0.0, 0.0, 0.1156], ["Ga", 0.1667, 0.3333, 0.1156], ["Ga", 0.3333, 0.6667, 0.1156], ["Ga", 0.3333, 0.1667, 0.1156], ["Ga", 0.5, 0.5, 0.1156], ["Ga", 0.6667, 0.8333, 0.1156], ["Ga", 0.5, 0.0, 0.1156], ["Ga", 0.6667, 0.3333, 0.1156], ["Ga", 0.8333, 0.6667, 0.1156], ["Ga", 0.8333, 0.1667, 0.1156], ["N", 0.1667, 0.6667, 0.1298], ["N", 0.3333, 1.0, 0.1298], ["N", 0.1667, 0.1667, 0.1298], ["N", 0.3333, 0.5, 0.1298], ["N", 0.5, 0.8333, 0.1298], ["N", 0.5, 0.3333, 0.1298], ["N", 0.6667, 0.6667, 0.1298], ["N", 0.8333, 1.0, 0.1298], ["N", 0.6667, 0.1667, 0.1298], ["N", 0.8333, 0.5, 0.1298], ["N", 0.0, 0.8333, 0.1298], ["N", 1.0, 0.3333, 0.1298], ["Ga", 0.1667, 0.6667, 0.1734], ["Ga", 0.3333, 1.0, 0.1734], ["Ga", 0.1667, 0.1667, 0.1734], ["Ga", 0.3333, 0.5, 0.1734], ["Ga", 0.5, 0.8333, 0.1734], ["Ga", 0.5, 0.3333, 0.1734], ["Ga", 0.6667, 0.6667, 0.1734], ["Ga", 0.8333, 1.0, 0.1734], ["Ga", 0.6667, 0.1667, 0.1734], ["Ga", 0.8333, 0.5, 0.1734], ["Ga", 0.0, 0.8333, 0.1734], ["Ga", 1.0, 0.3333, 0.1734], ["N", 0.0, 0.5, 0.1876], ["N", 0.1667, 0.8333, 0.1876], ["N", 0.0, 0.0, 0.1876], ["N", 0.1667, 0.3333, 0.1876], ["N", 0.3333, 0.6667, 0.1876], ["N", 0.3333, 0.1667, 0.1876], ["N", 0.5, 0.5, 0.1876], ["N", 0.6667, 0.8333, 0.1876], ["N", 0.5, 0.0, 0.1876], ["N", 0.6667, 0.3333, 0.1876], ["N", 0.8333, 0.6667, 0.1876], ["N", 0.8333, 0.1667, 0.1876], ["Ga", 0.0, 0.5, 0.2312], ["Ga", 0.1667, 0.8333, 0.2312], ["Ga", 0.0, 0.0, 0.2312], ["Ga", 0.1667, 0.3333, 0.2312], ["Ga", 0.3333, 0.6667, 0.2312], ["Ga", 0.3333, 0.1667, 0.2312], ["Ga", 0.5, 0.5, 0.2312], ["Ga", 0.6667, 0.8333, 0.2312], ["Ga", 0.5, 0.0, 0.2312], ["Ga", 0.6667, 0.3333, 0.2312], ["Ga", 0.8333, 0.6667, 0.2312], ["Ga", 0.8333, 0.1667, 0.2312], ["N", 0.1667, 0.6667, 0.2454], ["N", 0.3333, 1.0, 0.2454], ["N", 0.1667, 0.1667, 0.2454], ["N", 0.3333, 0.5, 0.2454], ["N", 0.5, 0.8333, 0.2454], ["N", 0.5, 0.3333, 0.2454], ["N", 0.6667, 0.6667, 0.2454], ["N", 0.8333, 1.0, 0.2454], ["N", 0.6667, 0.1667, 0.2454], ["N", 0.8333, 0.5, 0.2454], ["N", 0.0, 0.8333, 0.2454], ["N", 1.0, 0.3333, 0.2454], ["H", 0.3333, 1.0, 0.2681], ["H", 0.1667, 0.1667, 0.2681], ["H", 0.3333, 0.5, 0.2681], ["H", 0.5, 0.8333, 0.2681], ["H", 0.6667, 0.6667, 0.2681], ["H", 0.6667, 0.1667, 0.2681], ["H", 0.8333, 0.5, 0.2681], ["H", 0.0, 0.8333, 0.2681], ["H", 1.0, 0.3333, 0.2681], ["O", 0.382, 0.6915, 0.9608], ["O", 0.6757, 0.2223, 0.9083], ["O", 0.6278, 0.7684, 0.7164], ["Ti", 0.1518, 0.2699, 0.8033], ["Hf", 0.5912, 0.2536, 0.8705], ["Ti", 0.9994, 0.6672, 0.9397], ["O", 0.7351, 0.1714, 0.7905], ["O", 0.8114, 0.2025, 0.734], ["Ti", 0.7943, 0.7145, 0.8164], ["O", 0.1796, 0.8365, 0.669], ["O", 0.7092, 0.46, 0.8612], ["O", 0.7834, 0.2655, 0.854], ["Hf", 0.5184, 0.4972, 0.8724], ["Hf", 0.2547, 0.8901, 0.8772], ["N", 0.9173, 0.75, 0.8471], ["O", 0.1286, 0.7394, 0.7868], ["O", 0.6205, 0.3042, 0.6676], ["Ti", 0.7869, 0.0352, 0.8093], ["O", 0.6625, 0.6262, 0.9035], ["N", 0.3515, 0.2004, 0.9552], ["O", 0.3312, 0.9704, 0.8359], ["O", 0.5341, 0.3605, 0.9104], ["O", 0.1744, 0.6785, 0.8557], ["N", 0.0754, 0.6084, 0.7294], ["Hf", 0.7672, 0.352, 0.8097], ["O", 0.3439, 0.5055, 0.7121], ["O", 0.8291, 0.8944, 0.82], ["Hf", 0.9271, 0.5925, 0.8693], ["Hf", 0.9995, 0.1627, 0.7415], ["Hf", 0.4273, 0.5856, 0.8094], ["O", 0.4958, 0.4971, 0.6688], ["O", 0.9672, 0.9547, 0.6667], ["O", 0.9414, 0.5077, 0.831], ["Ti", 0.4771, 0.8382, 0.9377], ["O", 0.2169, 0.362, 0.9599], ["O", 0.841, 0.1797, 0.9594], ["Ti", 0.9337, 0.2654, 0.8683], ["Ti", 0.141, 0.9923, 0.6895], ["Hf", 0.524, 0.4274, 0.7641], ["N", 0.2566, 0.9684, 0.723], ["O", 0.6785, 0.3264, 0.9585], ["O", 0.5248, 0.4998, 0.9586], ["Ti", 0.8511, 0.0156, 0.93], ["O", 0.1483, 0.4161, 0.8239], ["Hf", 0.258, 0.58, 0.8832], ["O", 0.4574, 0.3315, 0.7209], ["O", 0.6495, 0.7864, 0.6638], ["O", 0.9383, 0.4364, 0.7793], ["O", 0.0711, 0.7307, 0.9019], ["O", 0.6793, 0.5755, 0.733], ["N", 0.2856, 0.1442, 0.6676], ["O", 0.9607, 0.0033, 0.9577], ["O", 0.8346, 0.2562, 0.6578], ["Ti", 0.7982, 0.9033, 0.6908], ["O", 0.1434, 0.0004, 0.7715], ["O", 0.5499, 0.0425, 0.7211], ["O", 0.0453, 0.4431, 0.8885], ["Ti", 0.2868, 0.2957, 0.6892], ["O", 0.3961, 0.5796, 0.8553], ["O", 0.5611, 0.2059, 0.8262], ["O", 0.0717, 0.3716, 0.7302], ["O", 0.5194, 0.019, 0.6658], ["Ti", 0.4512, 0.9245, 0.8154], ["Ti", 0.6394, 0.0523, 0.7577], ["O", 0.9623, 0.1532, 0.7862], ["Hf", 0.9837, 0.967, 0.8569], ["Ti", 0.2705, 0.1223, 0.7459], ["Ti", 0.6785, 0.5225, 0.9307], ["Hf", 0.3712, 0.9009, 0.6969], ["O", 0.4219, 0.0655, 0.8945], ["O", 0.9324, 0.1307, 0.845], ["O", 0.8057, 0.4238, 0.7098], ["O", 0.6676, 0.8882, 0.9415], ["O", 0.1605, 0.1323, 0.8262], ["Ti", 0.2342, 0.5667, 0.7344], ["Ti", 0.7245, 0.7562, 0.7494], ["O", 0.3593, 0.7714, 0.9021], ["O", 0.3703, 0.7077, 0.6645], ["O", 0.6133, 0.6172, 0.833], ["O", 0.3453, 0.4562, 0.9031], ["Hf", 0.706, 0.1881, 0.6904], ["O", 0.8012, 0.6098, 0.6677], ["O", 0.1315, 0.8006, 0.961], ["O", 0.6222, 0.9689, 0.8309], ["O", 0.192, 0.2565, 0.7628], ["O", 0.8693, 0.9433, 0.7323], ["O", 0.8923, 0.1888, 0.9054], ["O", 0.3759, 0.7456, 0.719], ["O", 0.3606, 0.7339, 0.8147], ["Hf", 0.4948, 0.1594, 0.9351], ["O", 0.6812, 0.4476, 0.7888], ["O", 0.4307, 0.2961, 0.8579], ["O", 0.8675, 0.751, 0.7747], ["O", 0.985, 0.7984, 0.7118], ["O", 0.1878, 0.3351, 0.6643], ["Hf", 0.8496, 0.3254, 0.9319], ["O", 0.7832, 0.0479, 0.6883], ["Ti", 0.9343, 0.4179, 0.7392], ["Hf", 0.3679, 0.193, 0.8183], ["Hf", 0.9801, 0.6305, 0.6906], ["O", 0.8391, 0.5096, 0.9135], ["O", 0.2609, 0.5604, 0.7737], ["Hf", 0.0687, 0.8123, 0.7536], ["O", 0.8338, 0.6537, 0.958], ["O", 0.5716, 0.6406, 0.7757], ["O", 0.0387, 0.5432, 0.6624], ["O", 0.149, 0.9842, 0.8764], ["O", 0.9947, 0.505, 0.9576], ["O", 0.4243, 0.213, 0.7735], ["O", 0.6974, 0.9337, 0.7726], ["Hf", 0.1335, 0.5935, 0.809], ["Hf", 0.6346, 0.4598, 0.6933], ["N", 0.3736, 0.3831, 0.8033], ["Ti", 0.3544, 0.3636, 0.9394], ["Ti", 0.4701, 0.6634, 0.69], ["O", 0.4704, 0.9795, 0.7776], ["N", 0.4801, 0.9889, 0.9568], ["O", 0.8893, 0.9545, 0.8956], ["N", 0.1501, 0.1428, 0.7138]]}, "definitions": "The barrier for holes is the channel's valence edge less the insulator's, and that for electrons is the insulator's conduction edge less the channel's. By our own rule, the glass's valence edge passes over one filled level for every 20 anions, which in oxides usually puts it 0.2 to 0.7 eV under the highest, and with nitrogen can put it further. Its conduction edge passes over up to as many empty levels that are spread over fewer than ten atoms.", "run_times": ["r²SCAN and HSE06 on the channel's crystal (4 atoms): 11 s on 16 vCPUs (Intel Xeon).", "melt, quench and vibrations of the glass with PET-MAD, 6 runs (99 atoms): 1,106 to 1,254 s each on 4 vCPUs (Intel Xeon).", "r²SCAN relaxation of the glass in the DFT code, 6 runs (99 atoms): 275 to 883 s each on 16 vCPUs (AMD EPYC, Intel Xeon).", "levels of the glass in the DFT code, once with HSE06 and twice with dielectric-dependent PBE0, 6 runs (99 atoms): 352 to 771 s each on 16 vCPUs (AMD EPYC).", "melt and quench of the insulator on the channel with PET-MAD, 10 runs (287 atoms): 1,051 to 2,146 s each on 16 vCPUs (AMD EPYC, Intel Xeon).", "r²SCAN relaxation of the stack in the DFT code, 10 runs (377 atoms): 441 to 1,042 s each on 16 vCPUs (AMD EPYC, Intel Xeon)."]}